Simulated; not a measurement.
{"formula": "Cs2Zn5(HPO4)6·4H2O", "space_group": "P-1", "property": "electric field gradients and quadrupole couplings", "method": {"name": "r²SCAN+rVV10", "program": "dft", "known_error": "In our tests on 74 crystals, 83 quadrupole couplings of various elements lay typically 10% from the measured ones, and within 25% four times in five, though small ones can be far off."}, "notes": ["The gradients are for atoms at rest. Vzz is the tensor's principal value of largest size. A coupling is the size of eQVzz/h, for the isotope's tabulated quadrupole moment Q (Stone, IAEA, INDC(NDS)-0833, 2021). A site's number counts its element's sites in the structure's order.", "Our tests had no ²H. Where water or a CH₃, NH₃ or NH₄ group turns, a measured coupling is an average, and can be far smaller.", "The remaining notes are on the crystal's structure and ground state.", "The gap in r²SCAN+rVV10 is typically 20 to 30% too narrow, by our tests."], "caution": "Some of these results are doubtful; see the notes after them.", "structure": {"cell": {"a": 8.27, "b": 9.663, "c": 9.889, "alpha": 111.15, "beta": 111.89, "gamma": 97.14}, "sites": [["Cs", "2i", 0.4795, 0.9934, 0.7665], ["Zn", "1a", 0, 0, 0], ["Zn", "2i", 0.0508, 0.6631, 0.223], ["Zn", "2i", 0.4287, 0.3279, 0.5729], ["H", "2i", 0.0382, 0.8762, 0.5249], ["H", "2i", 0.1043, 0.8385, 0.786], ["H", "2i", 0.1477, 0.7603, 0.9029], ["H", "2i", 0.1283, 0.5504, 0.6457], ["H", "2i", 0.2108, 0.2684, 0.0509], ["H", "2i", 0.2416, 0.2695, 0.2166], ["H", "2i", 0.4171, 0.5645, 0.8956], ["P", "2i", 0.1271, 0.0139, 0.3649], ["P", "2i", 0.2262, 0.5487, 0.4628], ["P", "2i", 0.3163, 0.5633, 0.072], ["O", "2i", 0.0219, 0.898, 0.6267], ["O", "2i", 0.0388, 0.5251, 0.3272], ["O", "2i", 0.0701, 0.8637, 0.3798], ["O", "2i", 0.1244, 0.9781, 0.2027], ["O", "2i", 0.1526, 0.8599, 0.9004], ["O", "2i", 0.1831, 0.3991, 0.9638], ["O", "2i", 0.2243, 0.2023, 0.1077], ["O", "2i", 0.2217, 0.6124, 0.6319], ["O", "2i", 0.2378, 0.6821, 0.1538], ["O", "2i", 0.2674, 0.393, 0.424], ["O", "2i", 0.3117, 0.1146, 0.5101], ["O", "2i", 0.3696, 0.6313, 0.9658], ["O", "2i", 0.3702, 0.6781, 0.4823], ["O", "2i", 0.4892, 0.5528, 0.1961]], "relaxed_in": "r²SCAN+rVV10", "starting_structure": "a calculated one from the Materials Project"}, "values": {"sites": {"Cs": {"Vzz_1e21_V_per_m2": 5.31, "asymmetry": 0.77, "isotope": "133Cs", "quadrupole_coupling_size_MHz": 0.44, "highest_NQR_line_MHz": 0.088}, "Zn1": {"Vzz_1e21_V_per_m2": -4.52, "asymmetry": 0.94, "Vzz_axis": "towards a neighbouring O", "isotope": "67Zn", "quadrupole_coupling_size_MHz": 13.3, "highest_NQR_line_MHz": 3.56}, "Zn2": {"Vzz_1e21_V_per_m2": 1.87, "asymmetry": 0.82, "Vzz_axis": "at 86° to its shortest bond (to O)", "isotope": "67Zn", "quadrupole_coupling_size_MHz": 5.52, "highest_NQR_line_MHz": 1.5}, "Zn3": {"Vzz_1e21_V_per_m2": 1.97, "asymmetry": 0.33, "Vzz_axis": "at 72° to its shortest bond (to O)", "isotope": "67Zn", "quadrupole_coupling_size_MHz": 5.82, "highest_NQR_line_MHz": 1.71}, "H1": {"Vzz_1e21_V_per_m2": 2.27, "asymmetry": 0.14, "isotope": "2H", "quadrupole_coupling_size_MHz": 0.157, "highest_NQR_line_MHz": 0.123}, "H2": {"Vzz_1e21_V_per_m2": 3.54, "asymmetry": 0.11, "isotope": "2H", "quadrupole_coupling_size_MHz": 0.245, "highest_NQR_line_MHz": 0.19}, "H3": {"Vzz_1e21_V_per_m2": 4.13, "asymmetry": 0.1, "isotope": "2H", "quadrupole_coupling_size_MHz": 0.285, "highest_NQR_line_MHz": 0.222}, "H4": {"Vzz_1e21_V_per_m2": 2.78, "asymmetry": 0.09, "isotope": "2H", "quadrupole_coupling_size_MHz": 0.192, "highest_NQR_line_MHz": 0.149}, "H5": {"Vzz_1e21_V_per_m2": 3.31, "asymmetry": 0.13, "isotope": "2H", "quadrupole_coupling_size_MHz": 0.229, "highest_NQR_line_MHz": 0.179}, "H6": {"Vzz_1e21_V_per_m2": 3.54, "asymmetry": 0.12, "isotope": "2H", "quadrupole_coupling_size_MHz": 0.245, "highest_NQR_line_MHz": 0.191}, "H7": {"Vzz_1e21_V_per_m2": 2.8, "asymmetry": 0.09, "isotope": "2H", "quadrupole_coupling_size_MHz": 0.193, "highest_NQR_line_MHz": 0.15}, "P1": {"Vzz_1e21_V_per_m2": 3.26, "asymmetry": 0.64}, "P2": {"Vzz_1e21_V_per_m2": 2.47, "asymmetry": 0.31}, "P3": {"Vzz_1e21_V_per_m2": 2.33, "asymmetry": 0.32}, "O1": {"Vzz_1e21_V_per_m2": -10.7, "asymmetry": 1.0, "isotope": "17O", "quadrupole_coupling_size_MHz": 6.64, "highest_NQR_line_MHz": 1.76}, "O2": {"Vzz_1e21_V_per_m2": 8.24, "asymmetry": 0.76, "isotope": "17O", "quadrupole_coupling_size_MHz": 5.1, "highest_NQR_line_MHz": 1.4}, "O3": {"Vzz_1e21_V_per_m2": 8.77, "asymmetry": 0.79, "isotope": "17O", "quadrupole_coupling_size_MHz": 5.43, "highest_NQR_line_MHz": 1.49}, "O4": {"Vzz_1e21_V_per_m2": 9.39, "asymmetry": 0.19, "isotope": "17O", "quadrupole_coupling_size_MHz": 5.81, "highest_NQR_line_MHz": 1.73}, "O5": {"Vzz_1e21_V_per_m2": -13.8, "asymmetry": 0.8, "isotope": "17O", "quadrupole_coupling_size_MHz": 8.54, "highest_NQR_line_MHz": 2.33}, "O6": {"Vzz_1e21_V_per_m2": 8.64, "asymmetry": 0.44, "isotope": "17O", "quadrupole_coupling_size_MHz": 5.35, "highest_NQR_line_MHz": 1.55}, "O7": {"Vzz_1e21_V_per_m2": -12.9, "asymmetry": 0.78, "isotope": "17O", "quadrupole_coupling_size_MHz": 7.96, "highest_NQR_line_MHz": 2.18}, "O8": {"Vzz_1e21_V_per_m2": 12.0, "asymmetry": 0.76, "isotope": "17O", "quadrupole_coupling_size_MHz": 7.42, "highest_NQR_line_MHz": 2.04}, "O9": {"Vzz_1e21_V_per_m2": 9.09, "asymmetry": 0.36, "isotope": "17O", "quadrupole_coupling_size_MHz": 5.63, "highest_NQR_line_MHz": 1.65}, "O10": {"Vzz_1e21_V_per_m2": 8.84, "asymmetry": 0.47, "isotope": "17O", "quadrupole_coupling_size_MHz": 5.47, "highest_NQR_line_MHz": 1.58}, "O11": {"Vzz_1e21_V_per_m2": 8.87, "asymmetry": 0.31, "isotope": "17O", "quadrupole_coupling_size_MHz": 5.49, "highest_NQR_line_MHz": 1.62}, "O12": {"Vzz_1e21_V_per_m2": 11.6, "asymmetry": 0.83, "isotope": "17O", "quadrupole_coupling_size_MHz": 7.16, "highest_NQR_line_MHz": 1.95}, "O13": {"Vzz_1e21_V_per_m2": 9.11, "asymmetry": 0.31, "isotope": "17O", "quadrupole_coupling_size_MHz": 5.64, "highest_NQR_line_MHz": 1.66}, "O14": {"Vzz_1e21_V_per_m2": 8.88, "asymmetry": 0.71, "isotope": "17O", "quadrupole_coupling_size_MHz": 5.49, "highest_NQR_line_MHz": 1.52}}}, "ground_state": {"method": "r²SCAN+rVV10", "program": "dft", "energy_above_hull_meV_per_atom": 4, "magnetic_order": "none"}, "notes_on_the_results": {"notes": ["Where the asymmetry is near 1, Vzz's sign and axis say little.", "The remaining notes are on the crystal's structure and ground state.", "Learned potentials relaxed some other structures of this formula and put them higher, and DFT didn't calculate them, so one may still be lower."]}, "run_times": {"this_property": ["r²SCAN+rVV10 single point with electric field gradients (55 atoms, 64 k-points): 35 s on 16 vCPUs (AMD EPYC)."]}}